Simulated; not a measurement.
{"formula": "C10H8Cl4N2Zn", "space_group": "P-1", "property": "relaxed structure and formation energy", "method": {"name": "r²SCAN+rVV10", "program": "dft", "known_error": "On molecular and organic crystals with hydrogen in our tests, none with a Hubbard U, it put 14 formation energies 0.1 eV per atom below their measured enthalpies, and made volumes 5% too small, on average. Its competing phases and elements may have used any of our builds. Put on one zero, their energies agreed within 0.13 meV per atom in nine of ten, but about one magnetic run in fifty ended in another state."}, "notes": ["The hull is built from a list of measured and predicted phases of these elements, in the same method. Most of those were relaxed by a learned potential and then loosely by DFT, which in a few left the potential's cell as it was.", "The formation energy leaves out zero-point energy, which matters with so much hydrogen.", "The cohesive energy is relative to free atoms, and not to free molecules.", "An organic compound can lie far above the hull and still keep, since its bonds change only over high barriers.", "The groups are judged by their atoms' distances, and leave out bonds to metals.", "A label such as N1 counts that element's sites, in the structure's order.", "The formation energy is relative to N₂ molecules, H₂ molecules, hcp Zn, graphite and Cl₂ molecules.", "Our list of phases has no other structure of this formula, so none was compared.", "In a crystal of molecules, the gap in r²SCAN+rVV10 was typically 35 to 45% narrower than by G₀W₀ in our tests."], "values": {"formation_energy_eV_per_atom": -0.219, "energy_above_hull_meV_per_atom": 294, "cohesive_energy_eV_per_atom": 4.71, "band_gap_eV": 3.63, "gap_is_direct": true, "least_direct_gap_eV": 3.63, "density_g_per_cm3": 1.9, "volume_Å3_per_atom": 12.7, "magnetic_order": "none", "covalent_groups_of_non_metals_per_formula_unit": {"C5H4ClN": 2}, "dimensions_of_bonding": 0, "is_polar": false, "nearest_neighbours_Å": {"H–C": 1.08, "N–C": 1.34, "C–C": 1.38, "C–Cl": 1.72, "N–Zn": 2.03, "Zn–Cl": 2.21}, "neighbours": {"N1 and N2": "2 C at 1.34 Å (120° apart) and 1 Zn at 2.03 to 2.06 Å", "H1, H2, H3, H4, H5, H6, H7 and H8": "1 C at 1.08 to 1.09 Å", "Zn": "2 N at 2.03 and 2.06 Å and 2 Cl at 2.21 and 2.22 Å [ZnN₂Cl₂ tetrahedron, angles 105 to 124°]", "C1, C5, C6 and C10": "1 H at 1.08 Å and 2 C at 1.38 to 1.39 Å (C–C–C 118 to 119°)", "C2 and C7": "2 C at 1.39 Å (120° apart) and 1 Cl at 1.72 Å", "C3, C4, C8 and C9": "1 H at 1.08 to 1.09 Å, 1 N at 1.34 Å and 1 C at 1.38 to 1.39 Å (N–C–C 121 to 122°)", "Cl1 and Cl4": "1 Zn at 2.21 to 2.22 Å", "Cl2 and Cl3": "1 C at 1.72 Å"}, "lowest_mixture_of_other_formulas": [{"formula": "(NH4)3ZnCl5", "space_group": "Pnma", "share_of_atoms": 0.56, "formation_energy_eV_per_atom": -0.814, "structure_is_from": "the Materials Project"}, {"formula": "C", "share_of_atoms": 0.4}, {"formula": "ZnCl2", "space_group": "P4_2/nmc", "share_of_atoms": 0.04, "formation_energy_eV_per_atom": -1.424, "structure_is_from": "the Materials Project"}], "energy_above_that_mixture_meV_per_atom": 294}, "structure": {"cell": {"a": 7.224, "b": 7.682, "c": 12.985, "alpha": 84.97, "beta": 89.82, "gamma": 62.26}, "sites": [["N", "2i", 0.0651, 0.2217, 0.0893], ["N", "2i", 0.1431, 0.9869, 0.3192], ["H", "2i", 0.0693, 0.735, 0.2018], ["H", "2i", 0.157, 0.5257, 0.4702], ["H", "2i", 0.1727, 0.8636, 0.6512], ["H", "2i", 0.2407, 0.722, 0.8839], ["H", "2i", 0.2907, 0.1815, 0.8598], ["H", "2i", 0.3631, 0.1647, 0.051], ["H", "2i", 0.4596, 0.8195, 0.299], ["H", "2i", 0.4802, 0.513, 0.3905], ["Zn", "2i", 0.1335, 0.233, 0.2418], ["C", "2i", 0.029, 0.7525, 0.12], ["C", "2i", 0.0292, 0.1675, 0.5844], ["C", "2i", 0.0313, 0.0039, 0.6398], ["C", "2i", 0.1266, 0.7425, 0.9424], ["C", "2i", 0.1545, 0.6545, 0.4277], ["C", "2i", 0.1705, 0.204, 0.9147], ["C", "2i", 0.1771, 0.7293, 0.0468], ["C", "2i", 0.2117, 0.1931, 0.0197], ["C", "2i", 0.3227, 0.8174, 0.3318], ["C", "2i", 0.3333, 0.6481, 0.3846], ["Cl", "2i", 0.1477, 0.5179, 0.7031], ["Cl", "2i", 0.256, 0.1444, 0.5297], ["Cl", "2i", 0.4251, 0.6822, 0.0857], ["Cl", "2i", 0.4477, 0.2164, 0.2417]], "relaxed_in": "r²SCAN+rVV10", "before_relaxation": {"source": "a measured one from the Crystallography Open Database", "space_group": "P-1", "cell": {"a": 7.27, "b": 7.826, "c": 13.11, "alpha": 84.2, "beta": 89.28, "gamma": 62.38}, "sites": [["N", "2i", 0.0622, 0.2249, 0.0906], ["N", "2i", 0.14, 0.9892, 0.3194], ["H", "2i", 0.0602, 0.7439, 0.1884], ["H", "2i", 0.1559, 0.545, 0.4623], ["H", "2i", 0.1594, 0.8863, 0.6474], ["H", "2i", 0.2312, 0.7232, 0.8924], ["H", "2i", 0.2765, 0.1828, 0.8698], ["H", "2i", 0.3435, 0.1692, 0.0442], ["H", "2i", 0.4409, 0.819, 0.3027], ["H", "2i", 0.4573, 0.5364, 0.3888], ["Zn", "2i", 0.1299, 0.2354, 0.243], ["C", "2i", 0.0276, 0.7547, 0.1174], ["C", "2i", 0.0299, 0.1672, 0.5849], ["C", "2i", 0.0332, 0.0042, 0.6393], ["C", "2i", 0.1279, 0.7407, 0.9412], ["C", "2i", 0.1527, 0.6579, 0.4262], ["C", "2i", 0.1695, 0.2046, 0.917], ["C", "2i", 0.1756, 0.7304, 0.0448], ["C", "2i", 0.2085, 0.1963, 0.0212], ["C", "2i", 0.3186, 0.8219, 0.331], ["C", "2i", 0.3299, 0.6533, 0.3829], ["Cl", "2i", 0.1499, 0.5187, 0.7031], ["Cl", "2i", 0.2546, 0.1472, 0.5299], ["Cl", "2i", 0.4213, 0.6848, 0.0833], ["Cl", "2i", 0.4443, 0.2152, 0.2418]]}}, "measured": ["Measured at 100 K: a = 7.270 Å, b = 7.826 Å, c = 13.110 Å, α = 84.20°, β = 89.28° and γ = 62.38° (Chem.Commun., 2012; COD 7107903). The relaxed volume is 3.4% smaller. In the measured cell, the relaxed fractional coordinates put every atom but H within 0.05 Å of its measured place, and every H within 0.19 Å. A measured place of H is often rough, above all where it was found with X-rays, which hardly see H and put it too near the atom that it is bonded to."], "notes_on_the_results": {"notes": ["DFT reaches this structure both by itself and after a learned potential has taken the relaxation's first steps. No distortion of lower symmetry was looked for, except any that an order of spins or orbitals brings, so the crystal may be unstable against one.", "The strongest bonds, judged by their lengths, form separate ZnC₁₀N₂H₈Cl₄ groups, and the shortest contact between those is H–H at 2.58 Å. Between atoms other than H it is Cl–Cl at 3.31 Å.", "No moments survive from a start with parallel spins.", "The band gap is direct, at Γ."]}, "run_times": {"relaxation_and_ground_state": ["The learned potential PET-MAD, first guess at the structure, which DFT may not use (50 atoms): 41 s on 4 vCPUs (AMD EPYC).", "r²SCAN+rVV10 single point, 2 runs (50 atoms, 18 k-points, spin-polarised): 14 to 18 s each on 16 vCPUs (AMD EPYC).", "r²SCAN+rVV10 relaxation, 4 runs (50 atoms): from 14 s (12 k-points, 6 steps) to 63 s (18 k-points, 11 steps) on 16 vCPUs, summing to 2.1 min.", "r²SCAN+rVV10 single point with band energies, 2 runs (50 atoms, 18 k-points): 7 s (bands at 7 k-points) and 25 s (bands at 88 k-points) on 16 vCPUs (AMD EPYC).", "Together these used 54 vCPU-minutes."]}}